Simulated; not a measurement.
{"title": "First ligand exchange, on α-cristobalite SiO₂(101) with 4.9 single silanols per nm²: SiH₂(NEt₂)₂ binds at O–H and loses H as H₂", "sort": "first ligand exchange", "process": "Steps of this sort occur in a precursor's half-cycle of atomic layer deposition. These molecules and this surface are one of many combinations that were calculated for comparison, and need not be a working process.", "equation": "O–H* + SiH₂(NEt₂)₂ → O–SiH(NEt₂)₂* + H₂", "notation": "A star marks what is bound to the surface. NEt₂ is diethylamido.", "surface": "α-cristobalite SiO₂(101) with 4.9 single silanols per nm²", "molecules": ["SiH₂(NEt₂)₂, bis(diethylamino)silane (BDEAS)", "H₂, hydrogen"], "series": [{"series": "on several surfaces: SiH₂(NEt₂)₂ binds at X–H and loses H as H₂", "what_changes": "the surface", "here": "α-cristobalite SiO₂(101) with 4.9 single silanols per nm²"}, {"series": "on α-cristobalite SiO₂(101) with 4.9 single silanols per nm²: a precursor of Si binds at O–H and loses H as H₂", "what_changes": "the rest of the precursor", "here": "SiH₂(NEt₂)₂"}, {"series": "on α-cristobalite SiO₂(101) with 4.9 single silanols per nm²: SiH₂(NEt₂)₂ binds at O–H and loses L as HL", "what_changes": "which ligand L reacts", "here": "H"}], "method": {"slab": "The slab was cut from the bulk crystal, with two sheets of tetrahedra. Its lowest layers are held at the bulk's places, and their cut bonds are capped with H. Its top was annealed with the learned potential PET-MAD-S 1.6, and r²SCAN+rVV10 then chose among several forms. The cell has r²SCAN+rVV10's own lattice constants. For this record DFT relaxed all but the 40 held atoms of the slab's 112 (Si₃₂H₁₆O₆₄), in a periodic cell of 12.86 by 12.86 Å at 99° (1.63 nm²) that is 27.5 Å high. Any DFT that went into making the slab beforehand, as for its lattice constants, was done in our DFT code, another plane-wave PAW code.", "dft": "Plane-wave PAW DFT in VASP 6.6.1, with a cutoff of 500 eV, the Γ point alone, Gaussian smearing of 0.01 eV and a dipole correction. Each gas is one molecule in a box, at the same cutoff. The PAW datasets are VASP's C_GW_new, H_GW, N_GW_new, O_GW_new and Si, whose projectors are applied in real space on slabs. Structures were converged on r²SCAN+rVV10's own forces, to 0.03 eV/Å unless a doubt says otherwise, by our optimiser, in which a learned potential only chooses the next point. Each energy is then a single point from a fresh start, with its total moment held at a whole number. Where a closed shell on a slab had orbitals that polarise easily, or a narrow gap, a start with opposed moments was tried too, and a triplet if that won, if the gap was narrow or, in r²SCAN+rVV10, if one atom had filled and empty levels close together. A molecule with a small gap was tried at other total moments. Other methods began from r²SCAN+rVV10's moments, and on a slab kept an open shell's total. The lowest state is given, and that search can miss a lower one. The values in HSE06-D3(BJ), rev-vdW-DF2 and RPBE are such single points on r²SCAN+rVV10's structures, and not those methods' own minima or saddles. RPBE has no dispersion term, so can put a state that dispersion binds, as it does a large adsorbed molecule, far too high. Short launches in RPBE start each run, seed its spins, and print the charges of r²SCAN+rVV10's orbitals, which they then hold still. Their energies and forces, of which VASP can warn, aren't used.", "search": "Paths were searched with the potential PET-MAD (PET-MAD-S 1.6, learned from r²SCAN without spin), with D3(BJ) added. From 8 choices of reacting atoms it relaxed 224 poses with the bonds half made, tried to climb from 32 of them to saddles, and drove the bonds from 20 other starts, and found 50 paths, repeats included. The choices were of these sorts: at an OH bonded to one Si, with that group's own hydrogen; at an OH bonded to one Si, whose proton is passed on by an OH bonded to one Si. A second learned potential made 191 further searches for saddles and relaxed 200 poses of the adsorbed gas. The path that is given began as the second potential's proposal. 10 of the lowest paths were then tried in DFT. The record gives one that runs downhill from the gas if there is one, and otherwise the lowest, preferring those without side reactions. Each saddle has a negative curvature in DFT, and was followed down on both sides. A lower path, or another reaction altogether, may exist. Any barrier between the gas and the path's start wasn't searched for in DFT.", "clusters": "A value “on a cluster” is the slab's in HSE06-D3(BJ), plus the named method's less HSE06-D3(BJ)'s on C8H26N2OSi2, which is cut from each structure around the reacting atoms, with H on its 3 cut bonds. A gas is its own cluster. Those runs are PySCF's, all-electron and scalar-relativistic (X2C), with density fitting and no counterpoise correction. The functionals are in x2c-TZVPPall with added diffuse functions, and the VV10 and rVV10 terms are evaluated on densities that were converged without them. Whatever the cluster leaves out, such as most of a molecule's binding by dispersion, stays the hybrid's. As a test of the cut, the change from r²SCAN+rVV10 to HSE06-D3(BJ) in the barrier differs by 0.01 eV between cluster and slab, or 1% of that value. In six other cases, ωB97M-V's values on a cluster lay a mean 0.07 eV (6%) from its values on the whole slab in our DFT code, mostly binding more, and 0.19 eV (25%) for one adsorption.", "zero_point_terms": "They are harmonic, from the vibrations of 8 atoms at and around the reacting bonds, with all the others held. Each is for r²SCAN+rVV10's own states, and needn't suit a method whose value is between others. None is given for a value whose free molecule isn't wholly among those atoms. DFT's are from central differences of 0.03 Å, which soften the turning of an X–H, so that a free H₂'s or HF's reads up to about 200i cm⁻¹. "}, "known_errors": ["This sort of step missed our check against measurements. Against 4 measured apparent activation energies, of silanes with silica's OH and of water with Al–CH₃, with zero-point terms added, r²SCAN+rVV10 was off by 0.27 eV on average (31% of their mean size), and too low in 2. On the same structures the error was 0.26 eV (30%) in HSE06-D3(BJ), 0.28 eV (33%) in rev-vdW-DF2, 0.48 eV (56%) in RPBE. Of 5 differences over 0.3 eV between those cases, r²SCAN+rVV10 had the right sign in 3, and was off by 0.45 eV (55%) on average. One reference was measured in supercritical CO₂, and one is our slope through two measured rates. No barrier of a metal precursor, or on a nitride, was checked. As a rough test of energies, one molecule's ligand exchanges in r²SCAN+rVV10 released this share of a whole cycle's measured heat, which includes the film's condensation: 72% for Al₂O₃. These checks, and any counts of repeated searches, are from calculations in our DFT code, another code. On our DFT code's structures for 81 cases, VASP's barriers and energies differed from that code's by a mean 0.016 eV in r²SCAN+rVV10 (1.4% of their mean size), by 0.009 eV or less in HSE06-D3(BJ) and RPBE (under 1%), and by 0.031 eV in rev-vdW-DF2 (3%). In the 38 quickest of 64 cases that were repeated whole, r²SCAN+rVV10's values differed by a median 0.013 eV (1%). But three of those searches ended with another path or site, and had values up to fourfold, or 1.5 eV, apart.", "In 97 random steps of this kind, searched with one potential, a second search with twice the tries found a path more than 0.1 eV lower, or one with no barrier, in 16, where barriers averaged 0.9 eV. Three slower ones hadn't ended, and neither search can find a mechanism that wasn't among its routes.", "In our DFT code, a finer k-mesh moved barriers and reaction energies by under 0.01 eV on average (under 1%), and by 0.17 eV at most.", "Energies are electronic ones, extrapolated to no smearing, with no zero-point, thermal or entropy terms and no spin–orbit coupling. They hold for this slab and coverage, and the slab's size wasn't varied for this case."], "reacting_bonds": {"site_and_mechanism": "at an OH bonded to one Si, with that group's own hydrogen", "bonds_to_form": ["H109–H115", "Si113–O105"], "bonds_to_break": ["O105–H109", "Si113–H115"]}, "outcome": "One saddle was found on the path.", "values": [{"quantity": "barrier", "definition": "The energy of the saddle less that of the adsorbed complex. The path itself starts 0.23 eV above the latter, and no barrier between those two was calculated.", "eV": {"r²SCAN+rVV10": 1.4, "HSE06-D3(BJ)": 1.47, "rev-vdW-DF2": 1.4, "RPBE": 1.47, "ωB97M-V on a cluster": 1.54}, "agreement": "The slab's 3 methods with dispersion span 0.07 eV, or 5% of r²SCAN+rVV10's value.", "zero_point_term_to_add_eV": {"r²SCAN+rVV10": -0.08}}, {"quantity": "saddle's energy from the gas", "definition": "The energy of the saddle less that of the reactants apart. It's negative where the saddle lies below the gas's level.", "eV": {"r²SCAN+rVV10": 0.38, "HSE06-D3(BJ)": 0.4, "rev-vdW-DF2": 0.44, "RPBE": 1.68, "ωB97M-V on a cluster": 0.46}, "agreement": "The slab's 3 methods with dispersion agree on the sign, and span 0.06 eV, or 16% of r²SCAN+rVV10's value. RPBE, without dispersion, has the same sign as r²SCAN+rVV10."}, {"quantity": "reverse barrier", "definition": "The energy of the saddle less that of the path's end.", "eV": {"r²SCAN+rVV10": 2.23, "HSE06-D3(BJ)": 2.21, "rev-vdW-DF2": 2.16, "RPBE": 2.03, "ωB97M-V on a cluster": 2.38}, "agreement": "The slab's 3 methods with dispersion span 0.07 eV, or 3% of r²SCAN+rVV10's value.", "zero_point_term_to_add_eV": {"r²SCAN+rVV10": 0.05}}, {"quantity": "largest rise", "definition": "Each method's own largest rise from one state to a later one, between the reactants and the products, among the states that it calculated. In r²SCAN+rVV10 it's from the adsorbed complex to the saddle.", "eV": {"r²SCAN+rVV10": 1.4, "HSE06-D3(BJ)": 1.47, "rev-vdW-DF2": 1.4, "RPBE": 1.68, "ωB97M-V on a cluster": 1.54}, "agreement": "The slab's 3 methods with dispersion span 0.07 eV, or 5% of r²SCAN+rVV10's value.", "zero_point_term_to_add_eV": {"r²SCAN+rVV10": -0.08}}, {"quantity": "adsorption energy", "definition": "The energy of the adsorbed complex less that of the reactants apart. It's negative where the gas binds, before it reacts. Only places near the reacting sites were searched.", "eV": {"r²SCAN+rVV10": -1.01, "HSE06-D3(BJ)": -1.07, "rev-vdW-DF2": -0.96, "RPBE": 0.21, "ωB97M-V on a cluster": -1.08}, "agreement": "The slab's 3 methods with dispersion agree on the sign, and span 0.11 eV, or 11% of r²SCAN+rVV10's value. RPBE, without dispersion, has the opposite sign to r²SCAN+rVV10."}, {"quantity": "reaction energy", "definition": "The energy of the products apart less that of the reactants apart. It's negative where the step releases energy. The surface after was relaxed from this path's end, and may not be in its lowest form.", "eV": {"r²SCAN+rVV10": -1.86, "HSE06-D3(BJ)": -1.8, "rev-vdW-DF2": -1.77, "RPBE": -0.59, "ωB97M-V on a cluster": -1.9}, "agreement": "The slab's 3 methods with dispersion agree on the sign, and span 0.09 eV, or 5% of r²SCAN+rVV10's value. RPBE, without dispersion, has the same sign as r²SCAN+rVV10."}, {"quantity": "reaction energy to the lowest product found", "definition": "The same equation's energy, to the lowest product of a separate search over sites and conformers, which a learned potential proposed and DFT relaxed. No path to that product was calculated. This case's series take this value. Its route or site, before it relaxed: at an OH bonded to one Si, whose proton is passed on by an OH bonded to one Si. In it O98 is bonded to Si74 and Si113; H102 is bonded to O105; O105 is bonded to H102 and Si81; Si113 is bonded to H114, O98, N133 and N118. It's the lower of the two in r²SCAN+rVV10, but in RPBE the product of the plain reaction energy lies lower.", "eV": {"r²SCAN+rVV10": -1.96, "HSE06-D3(BJ)": -1.9, "rev-vdW-DF2": -1.83, "RPBE": -0.41}, "agreement": "The slab's 3 methods with dispersion agree on the sign, and span 0.13 eV, or 7% of r²SCAN+rVV10's value. RPBE, without dispersion, has the same sign as r²SCAN+rVV10."}, {"quantity": "reaction energy before anything leaves", "definition": "The energy of the path's end less that of the reactants apart.", "eV": {"r²SCAN+rVV10": -1.85, "HSE06-D3(BJ)": -1.81, "rev-vdW-DF2": -1.72, "RPBE": -0.35, "ωB97M-V on a cluster": -1.92}, "agreement": "The slab's 3 methods with dispersion agree on the sign, and span 0.13 eV, or 7% of r²SCAN+rVV10's value. RPBE, without dispersion, has the same sign as r²SCAN+rVV10."}, {"quantity": "desorption energy of what leaves", "definition": "The energy of the products apart less that of the path's end. It includes the surface's relaxation afterwards, and no barrier to it was searched for.", "eV": {"r²SCAN+rVV10": -0.01, "HSE06-D3(BJ)": 0.01, "rev-vdW-DF2": -0.06, "RPBE": -0.24, "ωB97M-V on a cluster": 0.01}, "agreement": "The slab's 3 methods with dispersion lie on both sides of zero, and span 0.07 eV.", "zero_point_term_to_add_eV": {"r²SCAN+rVV10": -0.07}}], "rate_constants": {"about": "log₁₀ of rates in s⁻¹ over one saddle at one site, by harmonic transition-state theory. Each takes its method's energies, and r²SCAN+rVV10's quantum vibrations of the atoms that the zero-point terms cover, with those under 50 cm⁻¹ raised to that. The spread is that of the methods with dispersion. It isn't the whole error, since tunnelling, other paths, anharmonic motion and the other atoms' entropy are left out. None is given where a barrier is too low for the theory, or from a molecule that the method binds by under 3kT. They haven't been checked against measurements, and aren't rates of growth or etching.", "tables": [{"of": "From the adsorbed complex over the saddle. The molecule can desorb instead, so this doesn't rank gases by how readily they react.", "rates": [{"celsius": 100, "log10_per_second": {"r²SCAN+rVV10": -5.6, "HSE06-D3(BJ)": -6.5, "rev-vdW-DF2": -5.6, "RPBE": null, "ωB97M-V on a cluster": -7.5}, "spread_in_decades": 1.9}, {"celsius": 200, "log10_per_second": {"r²SCAN+rVV10": -1.9, "HSE06-D3(BJ)": -2.6, "rev-vdW-DF2": -1.9, "RPBE": null, "ωB97M-V on a cluster": -3.4}, "spread_in_decades": 1.5}, {"celsius": 300, "log10_per_second": {"r²SCAN+rVV10": 0.5, "HSE06-D3(BJ)": -0.1, "rev-vdW-DF2": 0.5, "RPBE": null, "ωB97M-V on a cluster": -0.7}, "spread_in_decades": 1.2}, {"celsius": 400, "log10_per_second": {"r²SCAN+rVV10": 2.2, "HSE06-D3(BJ)": 1.7, "rev-vdW-DF2": 2.2, "RPBE": null, "ωB97M-V on a cluster": 1.2}, "spread_in_decades": 1.0}]}]}, "notes": ["HSE06-D3(BJ)'s exact exchange is on VASP's coarser grid (PRECFOCK = Fast). "], "states": {"about": "All of these are r²SCAN+rVV10's, unless a key names another method. An atom's number is its place in the cell, and a bonded neighbour is any atom within about 1.3 times the sum of the covalent radii, which at a saddle can be a mere contact. Energies count from the surface before the step, with any arriving gas far away. An imaginary wavenumber is from DFT's curvature along a direction that the optimiser's model gave, so its size is roughly a lower limit. Stiff vibrations are the harmonic ones above 1300 cm⁻¹, of the atoms around the reacting bonds alone. A slab's gap and edges are those of the whole thin slab at its k-points, surface states and underside included, so they aren't the material's own. Where a molecule has no bound empty level, its LUMO is a state of its box. The dipole is the whole cell's, and is positive where its positive end is on top. Bader's charges are from VASP's smooth valence density, in basins that critic2 found, and in tests lay up to 0.23 e from those of our DFT code (about 6% of Si's, and 10% of H's). ", "in_order": [{"state": "the surface before the step", "is": "a minimum", "lengths_Å": {"O105–H109": 0.96}, "stiff_vibrations_per_cm": [3773], "bonded_neighbours_Å": {"O105": "H109 0.96, Si81 1.63", "H109": "O105 0.96"}, "bader_charges_e": {"O105": -1.49, "H109": 0.69}, "gap_eV": {"r²SCAN+rVV10": 6.71, "HSE06-D3(BJ)": 7.75}, "band_edges_from_the_vacuum_eV": {"r²SCAN+rVV10": {"highest_filled": -8.31, "lowest_empty": -1.6}, "HSE06-D3(BJ)": {"highest_filled": -9.2, "lowest_empty": -1.44}}, "dipole_e_Å": -0.1}, {"state": "the arriving gas", "is": "a molecule of SiC₈H₂₂N₂", "lengths_Å": {"Si113–H115": 1.49}, "stiff_vibrations_per_cm": [2168, 2180], "bonded_neighbours_Å": {"Si113": "H114 1.49, H115 1.49, N118 1.71, N133 1.71", "H115": "Si113 1.49"}, "bader_charges_e": {"Si113": 2.86, "H115": -0.67}, "homo_lumo_gap_eV": {"r²SCAN+rVV10": 4.8, "HSE06-D3(BJ)": 5.16}}, {"state": "the adsorbed complex", "is": "a minimum off the path, the lowest that was found with the gas whole, which may lie at another site", "energy_eV": -1.01, "lengths_Å": {"Si113–H115": 1.49, "N118–H102": 1.72, "Si113–H102": 2.59}, "stiff_vibrations_per_cm": [2199, 2211, 3778], "bonded_neighbours_Å": {"H102": "O98 1.01", "Si113": "H114 1.48, H115 1.49, N133 1.70, N118 1.75", "H115": "Si113 1.49", "N118": "C119 1.47, C117 1.48, Si113 1.75"}, "bader_charges_e": {"H102": 0.65, "Si113": 2.84, "H115": -0.65, "N118": -1.51, "sum over the atoms from the gas": 0.1}, "gap_eV": {"r²SCAN+rVV10": 4.18, "HSE06-D3(BJ)": 5.0}, "dipole_e_Å": 0.36}, {"state": "the path's start", "is": "a minimum", "energy_eV": -0.78, "lengths_Å": {"H109–H115": 2.99, "Si113–O105": 4.26, "O105–H109": 0.96, "Si113–H115": 1.48}}, {"state": "the saddle", "is": "a saddle", "energy_eV": 0.38, "lengths_Å": {"H109–H115": 1.16, "Si113–O105": 1.85, "O105–H109": 1.12, "Si113–H115": 1.68}, "angles_deg": {"O105–H109–H115": 133, "Si113–H115–H109": 81, "H109–O105–Si113": 74, "H115–Si113–O105": 72}, "imaginary_wavenumber_per_cm": 1070, "stiff_vibrations_per_cm": [1676, 2085, 2094], "bonded_neighbours_Å": {"O105": "H109 1.12, Si81 1.65, Si113 1.85", "H109": "O105 1.12, Si113 1.89", "Si113": "H114 1.50, H115 1.68, H109 1.89, N118 1.71, N133 1.77, O105 1.85", "H115": "Si113 1.68"}, "bader_charges_e": {"O105": -1.55, "H109": 0.55, "Si113": 2.96, "H115": -0.59}, "gap_eV": {"r²SCAN+rVV10": 4.1, "HSE06-D3(BJ)": 4.89}, "dipole_e_Å": 0.33}, {"state": "the path's end", "is": "a minimum", "energy_eV": -1.85, "lengths_Å": {"H109–H115": 0.75, "Si113–O105": 1.65, "O105–H109": 2.64, "Si113–H115": 4.13}, "stiff_vibrations_per_cm": [2248, 4339], "bonded_neighbours_Å": {"O105": "Si81 1.62, Si113 1.65", "H109": "H115 0.75", "Si113": "H114 1.48, O105 1.65, N118 1.70, N133 1.73", "H115": "H109 0.75"}, "bader_charges_e": {"O105": -1.63, "H109": 0.01, "Si113": 3.01, "H115": -0.01}, "gap_eV": {"r²SCAN+rVV10": 4.35, "HSE06-D3(BJ)": 5.15}, "dipole_e_Å": 0.48}, {"state": "the surface after the step", "is": "a minimum", "lengths_Å": {"Si113–O105": 1.64}, "stiff_vibrations_per_cm": [2233], "bonded_neighbours_Å": {"O105": "Si81 1.61, Si113 1.64", "Si113": "H114 1.48, O105 1.64, N118 1.70, N133 1.75"}, "bader_charges_e": {"O105": -1.63, "Si113": 3.0}, "gap_eV": {"r²SCAN+rVV10": 4.16, "HSE06-D3(BJ)": 4.98}, "band_edges_from_the_vacuum_eV": {"r²SCAN+rVV10": {"highest_filled": -5.16, "lowest_empty": -1.0}, "HSE06-D3(BJ)": {"highest_filled": -5.84, "lowest_empty": -0.87}}, "dipole_e_Å": 0.45}, {"state": "the leaving gas", "is": "a molecule of H₂", "lengths_Å": {"H109–H115": 0.74}, "stiff_vibrations_per_cm": [4375], "bonded_neighbours_Å": {"H109": "H115 0.74", "H115": "H109 0.74"}, "bader_charges_e": {"H109": -0.03, "H115": 0.03}, "homo_lumo_gap_eV": {"r²SCAN+rVV10": 10.86, "HSE06-D3(BJ)": 11.46}}]}, "structures": {"about": "Positions in Å of the reacting groups and the atoms that hold them, with the vacuum along +z. The slab is periodic in its plane, so two bonded atoms may be printed a cell apart. The minima and saddles are r²SCAN+rVV10's.", "the path's start": "Si81 5.07 12.28 12.80; O105 4.97 11.63 14.28; H109 4.35 10.91 14.40; Si113 1.67 11.56 16.97; H114 1.99 12.79 16.21; H115 2.72 10.52 16.87; C116 2.76 14.15 19.11; C117 1.40 13.50 18.94; N118 1.46 12.08 18.58; C119 1.23 11.12 19.65; C120 2.29 11.13 20.75; H121 3.35 13.66 19.89; H122 3.33 14.10 18.18; H123 2.66 15.21 19.38; H124 0.81 13.59 19.87; H125 0.84 14.05 18.17; H126 0.24 11.29 20.10; H127 1.19 10.12 19.20; H128 2.31 12.09 21.27; H129 3.28 10.95 20.33; H130 2.07 10.35 21.49; C131 -1.86 11.60 17.20; C132 -0.90 11.65 16.02; N133 0.31 10.82 16.16; C134 0.04 9.38 16.40; C135 -0.81 8.73 15.32; H136 -1.35 11.88 18.13; H137 -2.29 10.61 17.33; H138 -2.69 12.30 17.04; H139 -1.43 11.37 15.10; H140 -0.56 12.69 15.87; H141 1.02 8.88 16.44; H142 -0.43 9.23 17.38; H143 -1.83 9.13 15.30; H144 -0.38 8.88 14.32; H145 -0.87 7.66 15.50", "the saddle": "Si81 5.07 12.34 12.72; O105 4.76 11.67 14.19; H109 5.31 11.13 15.00; Si113 3.91 12.11 15.78; H114 3.01 13.10 15.09; H115 5.13 11.02 16.14; C116 4.85 15.40 15.62; C117 4.20 14.66 16.79; N118 4.58 13.24 16.88; C119 5.56 12.92 17.91; C120 6.95 13.49 17.64; H121 5.94 15.33 15.66; H122 4.51 14.98 14.67; H123 4.57 16.46 15.63; H124 4.48 15.14 17.74; H125 3.11 14.75 16.71; H126 5.20 13.29 18.88; H127 5.63 11.83 17.99; H128 6.94 14.58 17.62; H129 7.33 13.13 16.68; H130 7.65 13.18 18.43; C131 1.86 11.25 18.44; C132 1.57 11.38 16.95; N133 2.65 10.90 16.07; C134 3.01 9.48 16.24; C135 1.83 8.54 16.04; H136 2.78 11.79 18.71; H137 1.98 10.20 18.74; H138 1.04 11.67 19.03; H139 0.64 10.85 16.70; H140 1.40 12.44 16.70; H141 3.77 9.25 15.50; H142 3.47 9.30 17.23; H143 1.09 8.63 16.84; H144 1.33 8.73 15.09; H145 2.19 7.51 16.03", "the path's end": "Si81 5.07 12.34 12.79; O105 4.77 11.77 14.27; H109 6.53 10.17 15.42; Si113 3.89 12.35 15.53; H114 2.94 13.40 15.09; H115 7.07 9.72 15.66; C116 5.33 15.38 15.65; C117 4.77 14.61 16.83; N118 4.82 13.15 16.70; C119 5.93 12.47 17.37; C120 7.31 12.81 16.81; H121 6.37 15.11 15.45; H122 4.76 15.18 14.74; H123 5.29 16.46 15.84; H124 5.30 14.87 17.75; H125 3.73 14.91 16.99; H126 5.90 12.70 18.44; H127 5.77 11.39 17.28; H128 7.55 13.87 16.98; H129 7.36 12.62 15.74; H130 8.08 12.21 17.30; C131 2.52 11.05 18.52; C132 1.97 11.30 17.12; N133 2.92 11.00 16.03; C134 3.44 9.63 15.99; C135 2.34 8.57 15.91; H136 3.42 11.64 18.69; H137 2.77 9.99 18.67; H138 1.77 11.32 19.27; H139 1.06 10.71 16.96; H140 1.67 12.35 17.02; H141 4.07 9.54 15.11; H142 4.08 9.42 16.86; H143 1.76 8.50 16.83; H144 1.65 8.77 15.09; H145 2.80 7.60 15.73"}, "run_times": ["search for the step's paths with the learned potential PET-MAD and D3(BJ) (145 atoms): 6,174 s on 16 vCPUs (AMD EPYC).", "first guesses at the step's saddles with the learned potential PET-MAD and D3(BJ) (145 atoms): 595 s on 16 vCPUs (AMD EPYC).", "searches for saddles and their ends with a learned potential, and not DFT, 3 runs (145 atoms): 64 to 215 s each on one shared H100.", "relaxations with a learned potential, and not DFT, 2 runs (143 to 145 atoms): 50 to 70 s each on one shared H100.", "checks of the proposed structures with the learned potential PET-MAD and D3(BJ), 2 runs (145 atoms): 38 to 427 s each on 8 vCPUs (AMD EPYC, Intel Xeon).", "search for the lowest product with the learned potential PET-MAD and D3(BJ) (145 atoms): 598 s on 16 vCPUs (Intel Xeon).", "single points of a molecule or a capped cluster in HSE06-D3(BJ), ωB97M-V, r²SCAN+rVV10, in a triple-zeta basis, in PySCF, 2 runs (2 to 6 atoms): 9 to 34 s each on 8 vCPUs (AMD EPYC).", "single points of a molecule or a capped cluster in HSE06-D3(BJ), ωB97M-V, r²SCAN+rVV10, in a triple-zeta basis, in PySCF, 5 runs (33 to 39 atoms): 239 to 361 s each on 16 vCPUs (AMD EPYC, Intel Xeon)."]}